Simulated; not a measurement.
{"formula": "C22H24S2", "space_group": "P-1", "property": "spin–orbit splittings at the band edges", "method": {"name": "r²SCAN with spin–orbit coupling", "program": "dft", "known_error": "In our tests on 11 semiconductors with no atom heavier than tellurium, r²SCAN's split-off energies were typically 5% under the measured ones (in Carrier and Wei, arXiv:cond-mat/0403409), while its gaps are usually too narrow, and its spin splittings have had only one test against measurement (Sakano et al., arXiv:1205.3005)."}, "notes": ["The bands, and so the gap, were made self-consistent with spin–orbit coupling, with no atom moved.", "The crystal has an inversion, which with time reversal keeps every level twofold, so no band's spins are split.", "Coordinates of k are in the reciprocal axes of the conventional cell.", "The remaining notes are on the crystal's structure and ground state.", "In a crystal of molecules, the gap in r²SCAN+rVV10 was typically 35 to 45% narrower than by G₀W₀ in our tests."], "values": {"r²SCAN_gap_without_the_coupling_eV": 2.81, "r²SCAN_gap_with_the_coupling_eV": 2.81, "valence_top_at": "near k = (0.5, 0.25, 0.42)", "conduction_bottom_at": "zone-boundary point k = (0.5, 0.5, 0.5)", "valence_spin_splitting_meV": 0, "valence_spin_splitting_coefficient_α_eV_Å": 0, "conduction_spin_splitting_meV": 0, "conduction_spin_splitting_coefficient_α_eV_Å": 0}, "structure": {"cell": {"a": 4.435, "b": 7.508, "c": 13.324, "alpha": 88.09, "beta": 81.08, "gamma": 82.51}, "sites": [["C", "2i", 0.0066, 0.1677, 0.1193], ["C", "2i", 0.0439, 0.5012, 0.2035], ["C", "2i", 0.1493, 0.6151, 0.7472], ["C", "2i", 0.1723, 0.7816, 0.7886], ["C", "2i", 0.2067, 0.03, 0.6584], ["C", "2i", 0.2021, 0.2836, 0.0693], ["C", "2i", 0.2245, 0.2919, 0.5337], ["C", "2i", 0.2224, 0.4527, 0.1101], ["C", "2i", 0.3751, 0.9084, 0.732], ["C", "2i", 0.3978, 0.1693, 0.6048], ["C", "2i", 0.4331, 0.5462, 0.0434], ["H", "2i", -0.007, 0.0386, 0.0873], ["H", "2i", -0.0083, 0.0971, 0.7004], ["H", "2i", 0.0205, 0.3696, 0.5754], ["H", "2i", 0.0558, 0.6304, 0.2359], ["H", "2i", 0.1374, 0.947, 0.6019], ["H", "2i", 0.1471, 0.2145, 0.4767], ["H", "2i", 0.2904, 0.577, 0.6751], ["H", "2i", 0.3681, 0.3869, 0.493], ["H", "2i", 0.4527, 0.9921, 0.7861], ["H", "2i", 0.39, 0.8993, 0.4377], ["H", "2i", 0.4699, 0.2498, 0.662], ["H", "2i", 0.4184, 0.1674, 0.3097], ["S", "2i", 0.4421, 0.2452, 0.9531]], "relaxed_in": "r²SCAN+rVV10", "starting_structure": "a measured one from the Crystallography Open Database"}, "ground_state": {"method": "r²SCAN+rVV10", "program": "dft", "energy_above_hull_meV_per_atom": 94, "magnetic_order": "none"}, "notes_on_the_results": {"notes": ["Without the coupling, neither edge is a threefold level that lies clear of the other bands, so no split-off energy is given.", "The remaining notes are on the crystal's structure and ground state.", "Its volume ends 8% smaller than in the measured structure from which it began. The calculation leaves out thermal and zero-point expansion."]}, "run_times": {"this_property": ["r²SCAN single point, 2 runs (48 atoms): 6 s (24 k-points) and 15 s (100 k-points) on 16 vCPUs (AMD EPYC).", "r²SCAN single point with band energies, 2 runs (48 atoms, 24 k-points): 7 s (bands at 14 k-points) and 14 s (bands at 70 k-points) on 16 vCPUs (AMD EPYC).", "r²SCAN+SOC single point with band energies (48 atoms, 24 k-points, with a search for the band edges over many further k-points): 25 s on 16 vCPUs (AMD EPYC).", "Together these used 18 vCPU-minutes."]}}